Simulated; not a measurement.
{"formula": "RbLi2ScBr6", "space_group": "R-3", "property": "relaxed structure and formation energy", "method": {"name": "r²SCAN+rVV10", "program": "dft"}, "notes": ["A learned potential took the relaxation's first steps, and DFT finished it. No distortion of lower symmetry was looked for, except any that an order of spins or orbitals brings, so the crystal may be unstable against one.", "The hull is built from a list of measured and predicted phases of these elements, in the same method. Most of those were relaxed by a learned potential and then loosely by DFT, which in a few left the potential's cell as it was.", "In our tests the cohesive energies of 22 transition metals missed by 0.4 eV per atom on average, and a compound carries its elements' errors in proportion.", "The formation energy is relative to bcc Rb, bcc Li, hcp Sc (ferromagnetic in r²SCAN+rVV10, unlike the real metal; the moments lower that metal by about 40 meV per Sc atom) and solid Br₂.", "Our list of phases has no other structure of this formula, so none was compared.", "The gap of a halide in r²SCAN+rVV10 is typically 25 to 35% too narrow, by our tests."], "values": {"formation_energy_eV_per_atom": -1.875, "energy_above_hull_meV_per_atom": 21, "cohesive_energy_eV_per_atom": 3.59, "band_gap_eV": 3.68, "gap_is_direct": false, "least_direct_gap_eV": 3.74, "density_g_per_cm3": 3.28, "volume_Å3_per_atom": 31.53, "magnetic_order": "none", "dimensions_of_bonding": 3, "is_polar": false, "nearest_neighbours_Å": {"Sc–Br": 2.65, "Li–Br": 2.68, "Rb–Br": 3.41}, "neighbours": {"Rb": "6 Br at 3.41 Å", "Li": "6 Br (3 at 2.68 and 3 at 2.77 Å) [LiBr₆ octahedron, angles 86 to 93°]", "Sc": "6 Br at 2.65 Å [ScBr₆ octahedron]", "Br": "1 Sc at 2.65 Å, 2 Li at 2.68 and 2.77 Å and 1 Rb at 3.41 Å"}, "shortest_distances_of_other_pairs_Å": {"Li–Sc": 3.88, "Li–Li": 3.88}, "lowest_mixture_of_other_formulas": [{"formula": "Rb3Sc2Br9", "space_group": "P6_3/mmc", "share_of_atoms": 0.467, "formation_energy_eV_per_atom": -2.017, "structure_is_from": "the Materials Project"}, {"formula": "LiBr", "space_group": "Fm-3m", "share_of_atoms": 0.4, "formation_energy_eV_per_atom": -1.736, "structure_is_from": "the Materials Project"}, {"formula": "ScBr3", "space_group": "R-3", "share_of_atoms": 0.133, "formation_energy_eV_per_atom": -1.954, "structure_is_by_analogy": true}], "energy_above_that_mixture_meV_per_atom": 21}, "structure": {"cell": {"a": 6.721, "c": 24.18}, "sites": [["Rb", "3a", 0, 0, 0], ["Li", "6c", 0, 0, 0.169], ["Sc", "3b", 0, 0, 0.5], ["Br", "18f", 0.0037, 0.3258, 0.4376]], "relaxed_in": "r²SCAN+rVV10", "before_relaxation": {"source": "a calculated one from the Alexandria database", "space_group": "R-3", "cell": {"a": 6.822, "c": 24.791}, "sites": [["Rb", "3a", 0, 0, 0], ["Li", "6c", 0, 0, 0.1697], ["Sc", "3b", 0, 0, 0.5], ["Br", "18f", 0.0017, 0.3231, 0.4388]]}}, "notes_on_the_results": {"notes": ["Through its 6 Br, Li shares edges with 3 Li and 3 Sc. Through its 6 Br, Sc shares edges with 6 Li. That count leaves out Rb.", "No moments survive from a start with parallel spins.", "The band gap is indirect, from Γ to the zone-boundary point k = (0, 0.5, 1). The least direct gap lies at Γ. Here k is in the reciprocal axes of the conventional cell."], "on_the_method": {"known_error": "On compounds with a large volume per atom in our tests, it missed measured formation enthalpies by 0.06 eV per atom and volumes by 1.7% on average. Its competing phases and elements may have used any of our builds. Put on one zero, their energies agreed within 0.13 meV per atom in nine of ten, but about one magnetic run in fifty ended in another state."}}, "run_times": {"relaxation_and_ground_state": ["The learned potential PET-MAD, first guess at the structure, which DFT may not use (10 atoms): 8 s on 4 vCPUs (Intel Xeon).", "r²SCAN+rVV10 single point (10 atoms, 32 k-points, spin-polarised): 9 s on 4 vCPUs (AMD EPYC).", "r²SCAN+rVV10 single point (10 atoms, 196 k-points): 4 s on 16 vCPUs (AMD EPYC).", "r²SCAN+rVV10 relaxation (10 atoms, 32 k-points, 5 steps): 10 s on 4 vCPUs (AMD EPYC).", "r²SCAN+rVV10 single point with band energies (10 atoms, 32 k-points, bands at 51 k-points): 4 s on 16 vCPUs (AMD EPYC).", "r²SCAN+rVV10 single point with band energies (10 atoms, 32 k-points, bands at 25 k-points): 13 s on 4 vCPUs (Intel Xeon).", "Together these used 4.8 vCPU-minutes."]}}